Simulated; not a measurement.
{"material": "amorphous In₀.₈Si₀.₂O₁.₆ on GaN", "family": "amorphous insulators on GaN and silicon carbide", "design": {"channel": "GaN", "host": "In", "guest": "Si", "share": 0.2, "nitrogen": 0}, "what": "one periodic stack of amorphous In₀.₈Si₀.₂O₁.₆ and GaN(0001), with two interfaces", "formula": "Ga120In36H18N120O81Si9", "method": "Quenched from the melt with the learned potential PET-MAD, and partly relaxed in r²SCAN with the channel's inner planes held. The barriers use this stack's line-up, HSE06 edges for the channel, and dielectric-dependent PBE0 edges for the vibrating glass. The channel is two mirrored halves, whose backs are capped with hydrogen and face each other across a gap.", "check_against_measurements": {"summary": "Barriers for holes were compared with 18 photoemission values from three groups, mostly of simple oxides on GaN. A change of insulator within one group's values was 0.63 eV off, against 1.03 eV for predicting no change, but among the metal oxides alone it was hardly better than predicting no change. Barriers for electrons failed the same check (1.6 eV off, no better than no change), and oxynitrides, the interface's own dipole and the other properties are unchecked.", "properties": {"barrier for holes": {"bar": "missed, with an error in a change of 0.63 eV, where 0.5 was allowed and predicting no change gives 1.03", "least_change_taken_as_resolved": "0.65 eV"}}, "failed": {"barrier for electrons": "an error in a change of 1.63 eV, against a bar of 0.50 and 1.60 for predicting no change"}}, "known_limit": "Against 12 measured cases on GaN and SiC, ten of this method's conduction edges were within about 0.8 eV, as often high as low. MgO's was about 3 eV too low, and that of an oxide of Al and Ti 1.5 eV too high. So a change in the barrier for electrons between insulators was no better than predicting none.", "caveats": ["By our own rule, a cell is partly crystallised if its cations' strongest Bragg peak is over half a perfect crystal's. Glassy ones have 0.15 to 0.4 of it, and some lie between.", "The hybrid's gaps of these glasses can miss those of real films by about 2 eV either way. Silica's is 9.9 eV against a measured 8.9 (Afanas'ev and Stesmans, 2000), and MgO's barriers on GaN are 2.3 eV for holes and 0.1 for electrons, against a measured 1.2 and 2.8 (Supardan and colleagues, 2019)."], "quench_ps": 13.8, "partly_crystallised": false, "strongest_bragg_peak_of_the_cations": 0.262, "barriers_ev": {"electrons": -0.898, "holes": 1.242}, "r2scan_gap_at_one_k_point_ev": 1.798, "largest_force_left_ev_angstrom": 0.087, "structure_from_learned_potential": {"lattice_angstrom": [[9.567, 5.524, 0.0], [-9.567, 5.524, 0.0], [0.0, 0.0, 47.191]], "sites_fractional": [["Ga", 0.0049, 0.5014, 0.5948], ["Ga", 0.1714, 0.8349, 0.592], ["Ga", 0.0041, 0.9983, 0.5932], ["Ga", 0.1691, 0.3352, 0.5941], ["Ga", 0.3372, 0.67, 0.5956], ["Ga", 0.3368, 0.1689, 0.5949], ["Ga", 0.5038, 0.5045, 0.5963], ["Ga", 0.6726, 0.8395, 0.5976], ["Ga", 0.5003, 0.0006, 0.596], ["Ga", 0.6719, 0.3369, 0.5947], ["Ga", 0.8359, 0.6689, 0.5922], ["Ga", 0.8393, 0.1707, 0.5952], ["N", 0.1714, 0.6679, 0.5806], ["N", 0.3362, 0.0029, 0.5804], ["N", 0.1691, 0.1672, 0.5811], ["N", 0.3375, 0.5039, 0.5814], ["N", 0.5048, 0.8361, 0.5822], ["N", 0.504, 0.3372, 0.5816], ["N", 0.6704, 0.6732, 0.5813], ["N", 0.8377, 0.0016, 0.5818], ["N", 0.6685, 0.1672, 0.5819], ["N", 0.8377, 0.5021, 0.5808], ["N", 0.0037, 0.8336, 0.5793], ["N", 0.0036, 0.3353, 0.5801], ["Ga", 0.1674, 0.6661, 0.5395], ["Ga", 0.3343, 0.0009, 0.5395], ["Ga", 0.1672, 0.1669, 0.5397], ["Ga", 0.3342, 0.5008, 0.5402], ["Ga", 0.5008, 0.8337, 0.5405], ["Ga", 0.5006, 0.3343, 0.5402], ["Ga", 0.6664, 0.6679, 0.5401], ["Ga", 0.8331, 0.9997, 0.5402], ["Ga", 0.6666, 0.1664, 0.5403], ["Ga", 0.834, 0.4998, 0.5395], ["Ga", 0.0004, 0.8334, 0.5386], ["Ga", 0.0003, 0.3334, 0.5395], ["N", 0.0, 0.5, 0.526], ["N", 0.1667, 0.8333, 0.526], ["N", 0.0, 0.0, 0.526], ["N", 0.1667, 0.3333, 0.526], ["N", 0.3333, 0.6667, 0.526], ["N", 0.3333, 0.1667, 0.526], ["N", 0.5, 0.5, 0.526], ["N", 0.6667, 0.8333, 0.526], ["N", 0.5, 0.0, 0.526], ["N", 0.6667, 0.3333, 0.526], ["N", 0.8333, 0.6667, 0.526], ["N", 0.8333, 0.1667, 0.526], ["Ga", 0.0, 0.5, 0.4845], ["Ga", 0.1667, 0.8333, 0.4845], ["Ga", 0.0, 0.0, 0.4845], ["Ga", 0.1667, 0.3333, 0.4845], ["Ga", 0.3333, 0.6667, 0.4845], ["Ga", 0.3333, 0.1667, 0.4845], ["Ga", 0.5, 0.5, 0.4845], ["Ga", 0.6667, 0.8333, 0.4845], ["Ga", 0.5, 0.0, 0.4845], ["Ga", 0.6667, 0.3333, 0.4845], ["Ga", 0.8333, 0.6667, 0.4845], ["Ga", 0.8333, 0.1667, 0.4845], ["N", 0.1667, 0.6667, 0.4709], ["N", 0.3333, 1.0, 0.4709], ["N", 0.1667, 0.1667, 0.4709], ["N", 0.3333, 0.5, 0.4709], ["N", 0.5, 0.8333, 0.4709], ["N", 0.5, 0.3333, 0.4709], ["N", 0.6667, 0.6667, 0.4709], ["N", 0.8333, 1.0, 0.4709], ["N", 0.6667, 0.1667, 0.4709], ["N", 0.8333, 0.5, 0.4709], ["N", 0.0, 0.8333, 0.4709], ["N", 1.0, 0.3333, 0.4709], ["Ga", 0.1667, 0.6667, 0.4294], ["Ga", 0.3333, 1.0, 0.4294], ["Ga", 0.1667, 0.1667, 0.4294], ["Ga", 0.3333, 0.5, 0.4294], ["Ga", 0.5, 0.8333, 0.4294], ["Ga", 0.5, 0.3333, 0.4294], ["Ga", 0.6667, 0.6667, 0.4294], ["Ga", 0.8333, 1.0, 0.4294], ["Ga", 0.6667, 0.1667, 0.4294], ["Ga", 0.8333, 0.5, 0.4294], ["Ga", 0.0, 0.8333, 0.4294], ["Ga", 1.0, 0.3333, 0.4294], ["N", 0.0, 0.5, 0.4159], ["N", 0.1667, 0.8333, 0.4159], ["N", 0.0, 0.0, 0.4159], ["N", 0.1667, 0.3333, 0.4159], ["N", 0.3333, 0.6667, 0.4159], ["N", 0.3333, 0.1667, 0.4159], ["N", 0.5, 0.5, 0.4159], ["N", 0.6667, 0.8333, 0.4159], ["N", 0.5, 0.0, 0.4159], ["N", 0.6667, 0.3333, 0.4159], ["N", 0.8333, 0.6667, 0.4159], ["N", 0.8333, 0.1667, 0.4159], ["Ga", 0.0, 0.5, 0.3744], ["Ga", 0.1667, 0.8333, 0.3744], ["Ga", 0.0, 0.0, 0.3744], ["Ga", 0.1667, 0.3333, 0.3744], ["Ga", 0.3333, 0.6667, 0.3744], ["Ga", 0.3333, 0.1667, 0.3744], ["Ga", 0.5, 0.5, 0.3744], ["Ga", 0.6667, 0.8333, 0.3744], ["Ga", 0.5, 0.0, 0.3744], ["Ga", 0.6667, 0.3333, 0.3744], ["Ga", 0.8333, 0.6667, 0.3744], ["Ga", 0.8333, 0.1667, 0.3744], ["N", 0.1667, 0.6667, 0.3608], ["N", 0.3333, 1.0, 0.3608], ["N", 0.1667, 0.1667, 0.3608], ["N", 0.3333, 0.5, 0.3608], ["N", 0.5, 0.8333, 0.3608], ["N", 0.5, 0.3333, 0.3608], ["N", 0.6667, 0.6667, 0.3608], ["N", 0.8333, 1.0, 0.3608], ["N", 0.6667, 0.1667, 0.3608], ["N", 0.8333, 0.5, 0.3608], ["N", 0.0, 0.8333, 0.3608], ["N", 1.0, 0.3333, 0.3608], ["H", 0.3333, 1.0, 0.3392], ["H", 0.1667, 0.1667, 0.3392], ["H", 0.3333, 0.5, 0.3392], ["H", 0.5, 0.8333, 0.3392], ["H", 0.6667, 0.6667, 0.3392], ["H", 0.6667, 0.1667, 0.3392], ["H", 0.8333, 0.5, 0.3392], ["H", 0.0, 0.8333, 0.3392], ["H", 1.0, 0.3333, 0.3392], ["Ga", 0.9949, 0.4987, 0.9977], ["Ga", 0.1605, 0.828, 0.0014], ["Ga", 0.997, 0.0013, 0.9994], ["Ga", 0.162, 0.3357, 0.0021], ["Ga", 0.3331, 0.6689, 0.0014], ["Ga", 0.3294, 0.1646, 0.0006], ["Ga", 0.4966, 0.4997, 0.9984], ["Ga", 0.6618, 0.8353, 0.9977], ["Ga", 0.494, 0.999, 0.9995], ["Ga", 0.6619, 0.3315, 0.9978], ["Ga", 0.829, 0.6653, 0.999], ["Ga", 0.8295, 0.1676, 0.0001], ["N", 0.1628, 0.6626, 0.0134], ["N", 0.3271, 0.9963, 0.0138], ["N", 0.1634, 0.1674, 0.0137], ["N", 0.3328, 0.5015, 0.0138], ["N", 0.4982, 0.8353, 0.0144], ["N", 0.4972, 0.3335, 0.0128], ["N", 0.663, 0.668, 0.0118], ["N", 0.83, 0.9992, 0.0126], ["N", 0.6608, 0.1653, 0.0129], ["N", 0.8277, 0.497, 0.0129], ["N", 0.9956, 0.8345, 0.0136], ["N", 0.9942, 0.3355, 0.0143], ["Ga", 0.1657, 0.6653, 0.0548], ["Ga", 0.333, 0.9993, 0.055], ["Ga", 0.1662, 0.1663, 0.055], ["Ga", 0.3341, 0.5004, 0.055], ["Ga", 0.5006, 0.834, 0.055], ["Ga", 0.5005, 0.3339, 0.0543], ["Ga", 0.6663, 0.6672, 0.0538], ["Ga", 0.8327, 0.9995, 0.0543], ["Ga", 0.6659, 0.1668, 0.0544], ["Ga", 0.8326, 0.4992, 0.0541], ["Ga", 0.999, 0.8336, 0.0548], ["Ga", 0.9989, 0.3342, 0.055], ["N", 0.0, 0.5, 0.0686], ["N", 0.1667, 0.8333, 0.0686], ["N", 0.0, 0.0, 0.0686], ["N", 0.1667, 0.3333, 0.0686], ["N", 0.3333, 0.6667, 0.0686], ["N", 0.3333, 0.1667, 0.0686], ["N", 0.5, 0.5, 0.0686], ["N", 0.6667, 0.8333, 0.0686], ["N", 0.5, 0.0, 0.0686], ["N", 0.6667, 0.3333, 0.0686], ["N", 0.8333, 0.6667, 0.0686], ["N", 0.8333, 0.1667, 0.0686], ["Ga", 0.0, 0.5, 0.1101], ["Ga", 0.1667, 0.8333, 0.1101], ["Ga", 0.0, 0.0, 0.1101], ["Ga", 0.1667, 0.3333, 0.1101], ["Ga", 0.3333, 0.6667, 0.1101], ["Ga", 0.3333, 0.1667, 0.1101], ["Ga", 0.5, 0.5, 0.1101], ["Ga", 0.6667, 0.8333, 0.1101], ["Ga", 0.5, 0.0, 0.1101], ["Ga", 0.6667, 0.3333, 0.1101], ["Ga", 0.8333, 0.6667, 0.1101], ["Ga", 0.8333, 0.1667, 0.1101], ["N", 0.1667, 0.6667, 0.1236], ["N", 0.3333, 1.0, 0.1236], ["N", 0.1667, 0.1667, 0.1236], ["N", 0.3333, 0.5, 0.1236], ["N", 0.5, 0.8333, 0.1236], ["N", 0.5, 0.3333, 0.1236], ["N", 0.6667, 0.6667, 0.1236], ["N", 0.8333, 1.0, 0.1236], ["N", 0.6667, 0.1667, 0.1236], ["N", 0.8333, 0.5, 0.1236], ["N", 0.0, 0.8333, 0.1236], ["N", 1.0, 0.3333, 0.1236], ["Ga", 0.1667, 0.6667, 0.1651], ["Ga", 0.3333, 1.0, 0.1651], ["Ga", 0.1667, 0.1667, 0.1651], ["Ga", 0.3333, 0.5, 0.1651], ["Ga", 0.5, 0.8333, 0.1651], ["Ga", 0.5, 0.3333, 0.1651], ["Ga", 0.6667, 0.6667, 0.1651], ["Ga", 0.8333, 1.0, 0.1651], ["Ga", 0.6667, 0.1667, 0.1651], ["Ga", 0.8333, 0.5, 0.1651], ["Ga", 0.0, 0.8333, 0.1651], ["Ga", 1.0, 0.3333, 0.1651], ["N", 0.0, 0.5, 0.1787], ["N", 0.1667, 0.8333, 0.1787], ["N", 0.0, 0.0, 0.1787], ["N", 0.1667, 0.3333, 0.1787], ["N", 0.3333, 0.6667, 0.1787], ["N", 0.3333, 0.1667, 0.1787], ["N", 0.5, 0.5, 0.1787], ["N", 0.6667, 0.8333, 0.1787], ["N", 0.5, 0.0, 0.1787], ["N", 0.6667, 0.3333, 0.1787], ["N", 0.8333, 0.6667, 0.1787], ["N", 0.8333, 0.1667, 0.1787], ["Ga", 0.0, 0.5, 0.2201], ["Ga", 0.1667, 0.8333, 0.2201], ["Ga", 0.0, 0.0, 0.2201], ["Ga", 0.1667, 0.3333, 0.2201], ["Ga", 0.3333, 0.6667, 0.2201], ["Ga", 0.3333, 0.1667, 0.2201], ["Ga", 0.5, 0.5, 0.2201], ["Ga", 0.6667, 0.8333, 0.2201], ["Ga", 0.5, 0.0, 0.2201], ["Ga", 0.6667, 0.3333, 0.2201], ["Ga", 0.8333, 0.6667, 0.2201], ["Ga", 0.8333, 0.1667, 0.2201], ["N", 0.1667, 0.6667, 0.2337], ["N", 0.3333, 1.0, 0.2337], ["N", 0.1667, 0.1667, 0.2337], ["N", 0.3333, 0.5, 0.2337], ["N", 0.5, 0.8333, 0.2337], ["N", 0.5, 0.3333, 0.2337], ["N", 0.6667, 0.6667, 0.2337], ["N", 0.8333, 1.0, 0.2337], ["N", 0.6667, 0.1667, 0.2337], ["N", 0.8333, 0.5, 0.2337], ["N", 0.0, 0.8333, 0.2337], ["N", 1.0, 0.3333, 0.2337], ["H", 0.3333, 1.0, 0.2553], ["H", 0.1667, 0.1667, 0.2553], ["H", 0.3333, 0.5, 0.2553], ["H", 0.5, 0.8333, 0.2553], ["H", 0.6667, 0.6667, 0.2553], ["H", 0.6667, 0.1667, 0.2553], ["H", 0.8333, 0.5, 0.2553], ["H", 0.0, 0.8333, 0.2553], ["H", 1.0, 0.3333, 0.2553], ["In", 0.4155, 0.993, 0.9057], ["In", 0.2279, 0.0099, 0.8302], ["O", 0.2817, 0.2706, 0.6952], ["O", 0.4704, 0.9963, 0.6342], ["O", 0.407, 0.0397, 0.8564], ["O", 0.1767, 0.4176, 0.742], ["O", 0.844, 0.7613, 0.8474], ["O", 0.8365, 0.4207, 0.9049], ["O", 0.1267, 0.8011, 0.9621], ["O", 0.6425, 0.6436, 0.6864], ["In", 0.751, 0.0671, 0.8766], ["In", 0.7654, 0.2595, 0.9322], ["O", 0.2397, 0.0008, 0.9031], ["In", 0.0184, 0.1917, 0.9388], ["O", 0.6559, 0.9388, 0.7621], ["O", 0.892, 0.0275, 0.8509], ["In", 0.3536, 0.5188, 0.8291], ["O", 0.4714, 0.9658, 0.9607], ["O", 0.5339, 0.5372, 0.6341], ["O", 0.8447, 0.1827, 0.9618], ["O", 0.7436, 0.6025, 0.7855], ["In", 0.4767, 0.4674, 0.7053], ["O", 0.466, 0.338, 0.7498], ["O", 0.1603, 0.109, 0.7394], ["O", 0.9772, 0.6743, 0.7269], ["O", 0.0214, 0.9695, 0.6327], ["O", 0.3161, 0.7871, 0.8021], ["In", 0.5598, 0.0176, 0.7075], ["O", 0.7416, 0.8551, 0.8085], ["O", 0.6341, 0.8479, 0.9594], ["O", 0.9861, 0.5261, 0.9588], ["In", 0.3062, 0.6387, 0.7195], ["O", 0.3355, 0.6785, 0.6356], ["O", 0.9982, 0.0859, 0.6808], ["O", 0.16, 0.8142, 0.8477], ["O", 0.6778, 0.8632, 0.6372], ["O", 0.6011, 0.9478, 0.8457], ["In", 0.3792, 0.8465, 0.8446], ["O", 0.3739, 0.0278, 0.6879], ["O", 0.5788, 0.3393, 0.8202], ["Si", 0.7941, 0.99, 0.7407], ["In", 0.1557, 0.9797, 0.9409], ["O", 0.4946, 0.5756, 0.797], ["O", 0.5014, 0.288, 0.8941], ["O", 0.9117, 0.1987, 0.8047], ["O", 0.8615, 0.185, 0.6332], ["In", 0.5821, 0.2353, 0.8573], ["O", 0.0765, 0.5473, 0.7827], ["O", 0.0114, 0.0198, 0.9594], ["In", 0.5974, 0.2881, 0.7776], ["O", 0.0212, 0.3551, 0.6863], ["O", 0.5545, 0.3459, 0.6863], ["O", 0.8621, 0.6924, 0.6316], ["In", 0.5183, 0.6945, 0.6603], ["O", 0.8482, 0.6671, 0.9607], ["O", 0.8061, 0.3667, 0.7651], ["Si", 0.9807, 0.6627, 0.9472], ["O", 0.3054, 0.6418, 0.8553], ["In", 0.3463, 0.4217, 0.7669], ["In", 0.709, 0.0313, 0.8061], ["In", 0.8945, 0.5803, 0.7644], ["O", 0.0365, 0.5138, 0.8664], ["O", 0.1483, 0.8225, 0.6317], ["In", 0.1722, 0.4886, 0.6573], ["O", 0.6405, 0.3097, 0.9586], ["O", 0.915, 0.1538, 0.744], ["O", 0.5737, 0.104, 0.7984], ["In", 0.3119, 0.8418, 0.6609], ["Si", 0.8713, 0.8987, 0.83], ["O", 0.728, 0.9685, 0.7089], ["In", 0.0845, 0.2374, 0.7133], ["Si", 0.0014, 0.6609, 0.6942], ["O", 0.2143, 0.5411, 0.9078], ["O", 0.7902, 0.269, 0.8559], ["O", 0.1863, 0.3366, 0.6326], ["O", 0.8518, 0.8838, 0.7505], ["O", 0.6853, 0.3503, 0.6342], ["In", 0.6932, 0.5255, 0.6592], ["In", 0.9902, 0.3376, 0.7708], ["O", 0.6857, 0.1527, 0.6763], ["In", 0.8571, 0.3432, 0.6605], ["In", 0.0686, 0.9534, 0.7681], ["In", 0.6525, 0.7228, 0.77], ["O", 0.4902, 0.4983, 0.8557], ["O", 0.3609, 0.6855, 0.9617], ["In", 0.3119, 0.4979, 0.9392], ["O", 0.4736, 0.6031, 0.7397], ["O", 0.0195, 0.9756, 0.8117], ["In", 0.4716, 0.3135, 0.9376], ["O", 0.8163, 0.5206, 0.8568], ["O", 0.6236, 0.126, 0.9001], ["Si", 0.0081, 0.822, 0.644], ["O", 0.4472, 0.8148, 0.6907], ["O", 0.0152, 0.4955, 0.6331], ["O", 0.1479, 0.3584, 0.9642], ["O", 0.2253, 0.1779, 0.8465], ["In", 0.351, 0.1546, 0.7204], ["O", 0.4659, 0.8375, 0.9144], ["O", 0.2821, 0.0386, 0.7874], ["O", 0.2788, 0.764, 0.7504], ["In", 0.0688, 0.2101, 0.8305], ["In", 0.5106, 0.1819, 0.6571], ["Si", 0.49, 0.8368, 0.9483], ["In", 0.3396, 0.3145, 0.8781], ["In", 0.4151, 0.9646, 0.773], ["O", 0.8684, 0.5252, 0.6798], ["In", 0.6697, 0.5529, 0.8294], ["O", 0.2715, 0.3041, 0.9191], ["O", 0.1542, 0.6677, 0.6878], ["O", 0.3414, 0.5384, 0.6853], ["Si", 0.1812, 0.5187, 0.8753], ["Si", 0.8674, 0.42, 0.8721], ["O", 0.0152, 0.8015, 0.6777], ["In", 0.9852, 0.7167, 0.8718], ["O", 0.3271, 0.1435, 0.962], ["O", 0.003, 0.7185, 0.9148], ["O", 0.4773, 0.4836, 0.9591], ["O", 0.2053, 0.3678, 0.8008], ["In", 0.1766, 0.1727, 0.6557], ["O", 0.9035, 0.1878, 0.9053], ["O", 0.3378, 0.1704, 0.6339], ["O", 0.0726, 0.7705, 0.7806], ["In", 0.8032, 0.0343, 0.6648], ["O", 0.1798, 0.3812, 0.8613], ["O", 0.5012, 0.107, 0.7401], ["Si", 0.1828, 0.7106, 0.7799]]}, "structure_after_r2scan": {"lattice_angstrom": [[9.567, 5.524, 0.0], [-9.567, 5.524, 0.0], [0.0, 0.0, 47.191]], "sites_fractional": [["Ga", 0.0052, 0.4979, 0.5952], ["Ga", 0.172, 0.8319, 0.5922], ["Ga", 0.0042, 0.9945, 0.5934], ["Ga", 0.1696, 0.3314, 0.5943], ["Ga", 0.3374, 0.6661, 0.5956], ["Ga", 0.3375, 0.1658, 0.5951], ["Ga", 0.505, 0.5011, 0.5961], ["Ga", 0.6723, 0.8362, 0.5976], ["Ga", 0.5003, 0.9969, 0.5959], ["Ga", 0.6727, 0.3333, 0.5947], ["Ga", 0.8362, 0.6658, 0.5924], ["Ga", 0.8397, 0.1673, 0.5953], ["N", 0.1717, 0.6649, 0.581], ["N", 0.3367, 1.0, 0.5806], ["N", 0.1694, 0.1636, 0.5813], ["N", 0.3379, 0.5004, 0.5817], ["N", 0.5047, 0.8326, 0.5823], ["N", 0.5047, 0.3339, 0.5818], ["N", 0.6711, 0.6706, 0.5815], ["N", 0.838, 0.9983, 0.5821], ["N", 0.6689, 0.1638, 0.582], ["N", 0.8383, 0.4994, 0.581], ["N", 0.0042, 0.8305, 0.5795], ["N", 0.0041, 0.3322, 0.5804], ["Ga", 0.1674, 0.6657, 0.5396], ["Ga", 0.3344, 0.0006, 0.5395], ["Ga", 0.1673, 0.1666, 0.5397], ["Ga", 0.3342, 0.5005, 0.5401], ["Ga", 0.5008, 0.8333, 0.5404], ["Ga", 0.5007, 0.3338, 0.5402], ["Ga", 0.6666, 0.6677, 0.54], ["Ga", 0.8332, 0.9994, 0.5402], ["Ga", 0.6667, 0.166, 0.5402], ["Ga", 0.8341, 0.4995, 0.5396], ["Ga", 0.0005, 0.8331, 0.5387], ["Ga", 0.0004, 0.3331, 0.5396], ["N", 0.0, 0.5, 0.526], ["N", 0.1667, 0.8333, 0.526], ["N", 0.0, 0.0, 0.526], ["N", 0.1667, 0.3333, 0.526], ["N", 0.3333, 0.6667, 0.526], ["N", 0.3333, 0.1667, 0.526], ["N", 0.5, 0.5, 0.526], ["N", 0.6667, 0.8333, 0.526], ["N", 0.5, 0.0, 0.526], ["N", 0.6667, 0.3333, 0.526], ["N", 0.8333, 0.6667, 0.526], ["N", 0.8333, 0.1667, 0.526], ["Ga", 0.0, 0.5, 0.4845], ["Ga", 0.1667, 0.8333, 0.4845], ["Ga", 0.0, 0.0, 0.4845], ["Ga", 0.1667, 0.3333, 0.4845], ["Ga", 0.3333, 0.6667, 0.4845], ["Ga", 0.3333, 0.1667, 0.4845], ["Ga", 0.5, 0.5, 0.4845], ["Ga", 0.6667, 0.8333, 0.4845], ["Ga", 0.5, 0.0, 0.4845], ["Ga", 0.6667, 0.3333, 0.4845], ["Ga", 0.8333, 0.6667, 0.4845], ["Ga", 0.8333, 0.1667, 0.4845], ["N", 0.1667, 0.6667, 0.4709], ["N", 0.3333, 1.0, 0.4709], ["N", 0.1667, 0.1667, 0.4709], ["N", 0.3333, 0.5, 0.4709], ["N", 0.5, 0.8333, 0.4709], ["N", 0.5, 0.3333, 0.4709], ["N", 0.6667, 0.6667, 0.4709], ["N", 0.8333, 1.0, 0.4709], ["N", 0.6667, 0.1667, 0.4709], ["N", 0.8333, 0.5, 0.4709], ["N", 0.0, 0.8333, 0.4709], ["N", 1.0, 0.3333, 0.4709], ["Ga", 0.1667, 0.6667, 0.4294], ["Ga", 0.3333, 1.0, 0.4294], ["Ga", 0.1667, 0.1667, 0.4294], ["Ga", 0.3333, 0.5, 0.4294], ["Ga", 0.5, 0.8333, 0.4294], ["Ga", 0.5, 0.3333, 0.4294], ["Ga", 0.6667, 0.6667, 0.4294], ["Ga", 0.8333, 1.0, 0.4294], ["Ga", 0.6667, 0.1667, 0.4294], ["Ga", 0.8333, 0.5, 0.4294], ["Ga", 0.0, 0.8333, 0.4294], ["Ga", 1.0, 0.3333, 0.4294], ["N", 0.0, 0.5, 0.4159], ["N", 0.1667, 0.8333, 0.4159], ["N", 0.0, 0.0, 0.4159], ["N", 0.1667, 0.3333, 0.4159], ["N", 0.3333, 0.6667, 0.4159], ["N", 0.3333, 0.1667, 0.4159], ["N", 0.5, 0.5, 0.4159], ["N", 0.6667, 0.8333, 0.4159], ["N", 0.5, 0.0, 0.4159], ["N", 0.6667, 0.3333, 0.4159], ["N", 0.8333, 0.6667, 0.4159], ["N", 0.8333, 0.1667, 0.4159], ["Ga", 0.0, 0.5, 0.3744], ["Ga", 0.1667, 0.8333, 0.3744], ["Ga", 0.0, 0.0, 0.3744], ["Ga", 0.1667, 0.3333, 0.3744], ["Ga", 0.3333, 0.6667, 0.3744], ["Ga", 0.3333, 0.1667, 0.3744], ["Ga", 0.5, 0.5, 0.3744], ["Ga", 0.6667, 0.8333, 0.3744], ["Ga", 0.5, 0.0, 0.3744], ["Ga", 0.6667, 0.3333, 0.3744], ["Ga", 0.8333, 0.6667, 0.3744], ["Ga", 0.8333, 0.1667, 0.3744], ["N", 0.1667, 0.6667, 0.3608], ["N", 0.3333, 1.0, 0.3608], ["N", 0.1667, 0.1667, 0.3608], ["N", 0.3333, 0.5, 0.3608], ["N", 0.5, 0.8333, 0.3608], ["N", 0.5, 0.3333, 0.3608], ["N", 0.6667, 0.6667, 0.3608], ["N", 0.8333, 1.0, 0.3608], ["N", 0.6667, 0.1667, 0.3608], ["N", 0.8333, 0.5, 0.3608], ["N", 0.0, 0.8333, 0.3608], ["N", 1.0, 0.3333, 0.3608], ["H", 0.3333, 1.0, 0.3392], ["H", 0.1667, 0.1667, 0.3392], ["H", 0.3333, 0.5, 0.3392], ["H", 0.5, 0.8333, 0.3392], ["H", 0.6667, 0.6667, 0.3392], ["H", 0.6667, 0.1667, 0.3392], ["H", 0.8333, 0.5, 0.3392], ["H", 0.0, 0.8333, 0.3392], ["H", 1.0, 0.3333, 0.3392], ["Ga", 0.994, 0.5001, 0.998], ["Ga", 0.1612, 0.8302, 0.0019], ["Ga", 0.9983, 0.0001, 0.9994], ["Ga", 0.1638, 0.3344, 0.0007], ["Ga", 0.3321, 0.6688, 0.0001], ["Ga", 0.329, 0.1666, 0.0019], ["Ga", 0.4969, 0.5041, 0.0005], ["Ga", 0.6588, 0.8366, 0.9965], ["Ga", 0.4919, 0.9981, 0.9994], ["Ga", 0.663, 0.3339, 0.9991], ["Ga", 0.8284, 0.6675, 0.9998], ["Ga", 0.8302, 0.1701, 0.9996], ["N", 0.1625, 0.6633, 0.0129], ["N", 0.3272, 0.9977, 0.0142], ["N", 0.162, 0.1672, 0.0142], ["N", 0.3296, 0.5021, 0.0138], ["N", 0.4963, 0.8344, 0.014], ["N", 0.4986, 0.3358, 0.0135], ["N", 0.6645, 0.673, 0.0123], ["N", 0.8296, 0.0004, 0.0115], ["N", 0.6608, 0.1658, 0.0125], ["N", 0.8288, 0.4991, 0.0132], ["N", 0.996, 0.8344, 0.014], ["N", 0.9971, 0.3373, 0.0133], ["Ga", 0.1661, 0.6654, 0.0548], ["Ga", 0.333, 0.9995, 0.0553], ["Ga", 0.1656, 0.1665, 0.0552], ["Ga", 0.3328, 0.5004, 0.055], ["Ga", 0.5001, 0.8335, 0.0548], ["Ga", 0.5006, 0.3341, 0.0549], ["Ga", 0.6668, 0.6685, 0.0542], ["Ga", 0.8323, 0.9994, 0.0539], ["Ga", 0.6657, 0.1665, 0.0544], ["Ga", 0.8329, 0.4997, 0.0546], ["Ga", 0.9992, 0.8338, 0.0551], ["Ga", 0.9997, 0.3345, 0.0547], ["N", 0.0, 0.5, 0.0686], ["N", 0.1667, 0.8333, 0.0686], ["N", 0.0, 0.0, 0.0686], ["N", 0.1667, 0.3333, 0.0686], ["N", 0.3333, 0.6667, 0.0686], ["N", 0.3333, 0.1667, 0.0686], ["N", 0.5, 0.5, 0.0686], ["N", 0.6667, 0.8333, 0.0686], ["N", 0.5, 0.0, 0.0686], ["N", 0.6667, 0.3333, 0.0686], ["N", 0.8333, 0.6667, 0.0686], ["N", 0.8333, 0.1667, 0.0686], ["Ga", 0.0, 0.5, 0.1101], ["Ga", 0.1667, 0.8333, 0.1101], ["Ga", 0.0, 0.0, 0.1101], ["Ga", 0.1667, 0.3333, 0.1101], ["Ga", 0.3333, 0.6667, 0.1101], ["Ga", 0.3333, 0.1667, 0.1101], ["Ga", 0.5, 0.5, 0.1101], ["Ga", 0.6667, 0.8333, 0.1101], ["Ga", 0.5, 0.0, 0.1101], ["Ga", 0.6667, 0.3333, 0.1101], ["Ga", 0.8333, 0.6667, 0.1101], ["Ga", 0.8333, 0.1667, 0.1101], ["N", 0.1667, 0.6667, 0.1236], ["N", 0.3333, 1.0, 0.1236], ["N", 0.1667, 0.1667, 0.1236], ["N", 0.3333, 0.5, 0.1236], ["N", 0.5, 0.8333, 0.1236], ["N", 0.5, 0.3333, 0.1236], ["N", 0.6667, 0.6667, 0.1236], ["N", 0.8333, 1.0, 0.1236], ["N", 0.6667, 0.1667, 0.1236], ["N", 0.8333, 0.5, 0.1236], ["N", 0.0, 0.8333, 0.1236], ["N", 1.0, 0.3333, 0.1236], ["Ga", 0.1667, 0.6667, 0.1651], ["Ga", 0.3333, 1.0, 0.1651], ["Ga", 0.1667, 0.1667, 0.1651], ["Ga", 0.3333, 0.5, 0.1651], ["Ga", 0.5, 0.8333, 0.1651], ["Ga", 0.5, 0.3333, 0.1651], ["Ga", 0.6667, 0.6667, 0.1651], ["Ga", 0.8333, 1.0, 0.1651], ["Ga", 0.6667, 0.1667, 0.1651], ["Ga", 0.8333, 0.5, 0.1651], ["Ga", 0.0, 0.8333, 0.1651], ["Ga", 1.0, 0.3333, 0.1651], ["N", 0.0, 0.5, 0.1787], ["N", 0.1667, 0.8333, 0.1787], ["N", 0.0, 0.0, 0.1787], ["N", 0.1667, 0.3333, 0.1787], ["N", 0.3333, 0.6667, 0.1787], ["N", 0.3333, 0.1667, 0.1787], ["N", 0.5, 0.5, 0.1787], ["N", 0.6667, 0.8333, 0.1787], ["N", 0.5, 0.0, 0.1787], ["N", 0.6667, 0.3333, 0.1787], ["N", 0.8333, 0.6667, 0.1787], ["N", 0.8333, 0.1667, 0.1787], ["Ga", 0.0, 0.5, 0.2201], ["Ga", 0.1667, 0.8333, 0.2201], ["Ga", 0.0, 0.0, 0.2201], ["Ga", 0.1667, 0.3333, 0.2201], ["Ga", 0.3333, 0.6667, 0.2201], ["Ga", 0.3333, 0.1667, 0.2201], ["Ga", 0.5, 0.5, 0.2201], ["Ga", 0.6667, 0.8333, 0.2201], ["Ga", 0.5, 0.0, 0.2201], ["Ga", 0.6667, 0.3333, 0.2201], ["Ga", 0.8333, 0.6667, 0.2201], ["Ga", 0.8333, 0.1667, 0.2201], ["N", 0.1667, 0.6667, 0.2337], ["N", 0.3333, 1.0, 0.2337], ["N", 0.1667, 0.1667, 0.2337], ["N", 0.3333, 0.5, 0.2337], ["N", 0.5, 0.8333, 0.2337], ["N", 0.5, 0.3333, 0.2337], ["N", 0.6667, 0.6667, 0.2337], ["N", 0.8333, 1.0, 0.2337], ["N", 0.6667, 0.1667, 0.2337], ["N", 0.8333, 0.5, 0.2337], ["N", 0.0, 0.8333, 0.2337], ["N", 1.0, 0.3333, 0.2337], ["H", 0.3333, 1.0, 0.2553], ["H", 0.1667, 0.1667, 0.2553], ["H", 0.3333, 0.5, 0.2553], ["H", 0.5, 0.8333, 0.2553], ["H", 0.6667, 0.6667, 0.2553], ["H", 0.6667, 0.1667, 0.2553], ["H", 0.8333, 0.5, 0.2553], ["H", 0.0, 0.8333, 0.2553], ["H", 1.0, 0.3333, 0.2553], ["In", 0.4629, 0.0409, 0.9014], ["In", 0.2108, 0.9438, 0.8311], ["O", 0.2767, 0.2483, 0.6959], ["O", 0.4707, 0.9873, 0.6344], ["O", 0.4023, 0.9935, 0.8551], ["O", 0.1798, 0.3945, 0.7428], ["O", 0.8354, 0.7168, 0.849], ["O", 0.8613, 0.4255, 0.8965], ["O", 0.128, 0.8029, 0.9624], ["O", 0.6404, 0.6281, 0.687], ["In", 0.7595, 0.0411, 0.8807], ["In", 0.7929, 0.3032, 0.9325], ["O", 0.2887, 0.063, 0.9057], ["In", 0.0022, 0.1739, 0.9397], ["O", 0.658, 0.9186, 0.7648], ["O", 0.889, 0.9866, 0.8512], ["In", 0.3597, 0.4767, 0.83], ["O", 0.4559, 0.9615, 0.9613], ["O", 0.5361, 0.5279, 0.6341], ["O", 0.8526, 0.2008, 0.9612], ["O", 0.7508, 0.5811, 0.7827], ["In", 0.474, 0.4459, 0.705], ["O", 0.4644, 0.3157, 0.7462], ["O", 0.155, 0.0767, 0.7408], ["O", 0.988, 0.6714, 0.728], ["O", 0.0221, 0.9616, 0.6331], ["O", 0.3183, 0.7614, 0.8073], ["In", 0.5617, 0.0019, 0.7082], ["O", 0.7352, 0.8137, 0.8102], ["O", 0.6228, 0.8507, 0.9583], ["O", 0.9763, 0.5224, 0.9579], ["In", 0.3132, 0.6226, 0.7206], ["O", 0.3369, 0.6696, 0.6359], ["O", 0.9952, 0.0733, 0.6811], ["O", 0.1519, 0.7639, 0.8547], ["O", 0.6768, 0.8529, 0.6377], ["O", 0.6026, 0.9148, 0.8508], ["In", 0.3748, 0.7962, 0.8532], ["O", 0.3779, 0.0142, 0.6889], ["O", 0.57, 0.3133, 0.8099], ["Si", 0.7943, 0.9711, 0.7426], ["In", 0.174, 0.9864, 0.9405], ["O", 0.4926, 0.5505, 0.796], ["O", 0.542, 0.2437, 0.881], ["O", 0.9193, 0.1628, 0.8068], ["O", 0.8587, 0.1752, 0.6336], ["In", 0.5724, 0.1797, 0.84], ["O", 0.0866, 0.5172, 0.7855], ["O", 0.0162, 0.0112, 0.9595], ["In", 0.6076, 0.2647, 0.7701], ["O", 0.0214, 0.3447, 0.6869], ["O", 0.5601, 0.3352, 0.6856], ["O", 0.8642, 0.685, 0.6321], ["In", 0.5189, 0.6807, 0.6607], ["O", 0.8478, 0.6698, 0.9615], ["O", 0.82, 0.3437, 0.7633], ["Si", 0.9813, 0.6689, 0.9479], ["O", 0.3063, 0.5902, 0.8585], ["In", 0.3489, 0.3972, 0.7668], ["In", 0.7162, 0.9969, 0.8113], ["In", 0.9069, 0.5564, 0.7643], ["O", 0.0317, 0.4285, 0.8585], ["O", 0.1508, 0.8168, 0.6321], ["In", 0.1721, 0.4799, 0.6578], ["O", 0.6537, 0.3284, 0.9588], ["O", 0.9181, 0.1341, 0.7456], ["O", 0.5921, 0.0841, 0.8008], ["In", 0.3146, 0.8296, 0.6611], ["Si", 0.8663, 0.8552, 0.8314], ["O", 0.7284, 0.9551, 0.7108], ["In", 0.08, 0.2219, 0.7135], ["Si", 0.0057, 0.6542, 0.6948], ["O", 0.1753, 0.4807, 0.9079], ["O", 0.7716, 0.2148, 0.8543], ["O", 0.185, 0.328, 0.6329], ["O", 0.8506, 0.8629, 0.7515], ["O", 0.6879, 0.3416, 0.6343], ["In", 0.6966, 0.5166, 0.6592], ["In", 0.0026, 0.3089, 0.7745], ["O", 0.6869, 0.1408, 0.6774], ["In", 0.8573, 0.3334, 0.6611], ["In", 0.069, 0.9172, 0.7687], ["In", 0.6534, 0.6985, 0.7696], ["O", 0.5054, 0.4571, 0.8528], ["O", 0.3523, 0.6822, 0.9597], ["In", 0.3201, 0.4976, 0.9374], ["O", 0.4751, 0.5829, 0.7396], ["O", 0.0126, 0.9241, 0.8126], ["In", 0.483, 0.3303, 0.9421], ["O", 0.8337, 0.4802, 0.8456], ["O", 0.67, 0.1118, 0.9115], ["Si", 0.0101, 0.8147, 0.6445], ["O", 0.4482, 0.7996, 0.6914], ["O", 0.0151, 0.4871, 0.6336], ["O", 0.1645, 0.3367, 0.9617], ["O", 0.2321, 0.1283, 0.8452], ["In", 0.3402, 0.126, 0.721], ["O", 0.4465, 0.8412, 0.9127], ["O", 0.2816, 0.9981, 0.7891], ["O", 0.2906, 0.7364, 0.7546], ["In", 0.0755, 0.1671, 0.8326], ["In", 0.5116, 0.1711, 0.6572], ["Si", 0.4777, 0.8395, 0.9466], ["In", 0.3647, 0.2641, 0.8762], ["In", 0.4262, 0.937, 0.7769], ["O", 0.8712, 0.5173, 0.6812], ["In", 0.6748, 0.5197, 0.8255], ["O", 0.3726, 0.3679, 0.9129], ["O", 0.1569, 0.6593, 0.6882], ["O", 0.3402, 0.5216, 0.6856], ["Si", 0.1721, 0.4555, 0.8749], ["Si", 0.8676, 0.3762, 0.8641], ["O", 0.0173, 0.7936, 0.6782], ["In", 0.9611, 0.6579, 0.874], ["O", 0.3311, 0.1552, 0.9634], ["O", 0.0021, 0.7206, 0.9154], ["O", 0.4838, 0.499, 0.962], ["O", 0.2071, 0.3293, 0.8012], ["In", 0.175, 0.1629, 0.6557], ["O", 0.9502, 0.1577, 0.8993], ["O", 0.3385, 0.1622, 0.6343], ["O", 0.077, 0.7364, 0.7833], ["In", 0.8016, 0.0238, 0.6651], ["O", 0.1999, 0.3326, 0.8625], ["O", 0.4995, 0.0802, 0.7425], ["Si", 0.1915, 0.6811, 0.7839]]}, "definitions": "The barrier for holes is the channel's valence edge less the insulator's, and that for electrons is the insulator's conduction edge less the channel's. By our own rule, the glass's valence edge passes over one filled level for every 20 anions, which in oxides usually puts it 0.2 to 0.7 eV under the highest, and with nitrogen can put it further. Its conduction edge passes over up to as many empty levels that are spread over fewer than ten atoms.", "run_times": ["r²SCAN and HSE06 on the channel's crystal (4 atoms): 11 s on 16 vCPUs (Intel Xeon).", "melt, quench and vibrations of the glass with PET-MAD, 6 runs (117 atoms): 1,659 to 2,165 s each on 4 vCPUs (AMD EPYC).", "r²SCAN relaxation of the glass in the DFT code, 6 runs (117 atoms): 215 to 881 s each on 16 vCPUs (AMD EPYC, Intel Xeon).", "levels of the glass in the DFT code, once with HSE06 and twice with dielectric-dependent PBE0, 6 runs (117 atoms): 331 to 595 s each on 16 vCPUs (AMD EPYC, Intel Xeon).", "melt and quench of the insulator on the channel with PET-MAD, 10 runs (294 atoms): 687 to 1,777 s each on 16 vCPUs (AMD EPYC, Intel Xeon).", "r²SCAN relaxation of the stack in the DFT code, 10 runs (384 atoms): 381 to 871 s each on 16 vCPUs (AMD EPYC, Intel Xeon)."]}